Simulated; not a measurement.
{"material": "amorphous Ge₂₇As₂₀Te₅₃", "family": "selector and phase-change alloys", "design": {"base": "Te", "second": "Ge", "second_percent": 27, "third": "As", "third_percent": 20, "fourth": null, "fourth_percent": 0}, "nominal_atomic_percent": {"As": 20.0, "Ge": 27.0, "Te": 53.0}, "method": "One cell of this glass, which learned potentials quenched from the melt and DFT then relaxed. One cell's values scatter about the glass's. The melts were cooled under a load, which was chosen to bring six trial glasses near their measured densities. So fast a quench leaves more disorder than a real glass has, and the composition may really crystallise or unmix. VASP then calculated the cells in r²SCAN+rVV10 at one k-point, without spin. A cell counts as relaxed if no force is over 0.15 eV/Å. A learned potential proposes how the ions follow a strain or a field, and directions in which it slides are pinned. That can leave one cell's modulus a fifth too high. The moduli are Voigt's averages, an upper bound. Neighbours are counted within 0.4 Å of the sum of their covalent radii but not across four-membered rings, and their means are over the atoms. The mean bond length averages each kind of bond's median. The formation energy is from the elements' crystals and molecules, whose runs had their own cutoff and k-meshes, with no correction. The electrons' responses are plain r²SCAN's. The spectrum is of independent electrons on a finer mesh, with the empty bands raised by HSE06's shift. Tauc's line is fitted where α is 100,000 to 400,000 per cm. The index is at 1550 nm, from that spectrum alone. The index leaves out the defects' absorption, below the Tauc gap or under 0.25 eV in r²SCAN. A nearly gapless cell's index can be a fifth from the others'.", "check_against_measurements": {"summary": "Against measurements on chalcogenide films and glasses, this method's mean error, and its root-mean-square error in a change, were: density 3% low and 4% (32 cases, and 1 with no value); Young's modulus 14% low and 20% (32 cases); index 7% high and 11% (18 cases); dielectric constant κ 4% high and 24% (8 cases, and 2 with no value); Tauc gap 22% low and 29% (27 cases). Over amorphous materials of all sorts, they were 1% high and 2% for 50 bond lengths, and 1% high and 13% for 53 coordination numbers. Between like materials the Tauc gap did no better than predicting no change. There were too few cases to judge dielectric constant κ. No formation energy or thermal conductivity was compared.", "properties": {"density": {"bar": "met", "least_change_taken_as_resolved": "10%"}, "Young's modulus": {"bar": "missed, with an error in a change of 20%, against a bar of 13% and 44% for predicting no change", "least_change_taken_as_resolved": "22%"}, "refractive index": {"bar": "missed, with an error in a change of 11%, against a bar of 3.5% and 22% for predicting no change", "least_change_taken_as_resolved": "13%"}, "mean bond length": {"bar": "missed, with an error in a change of 2.7% among films, against a bar of 2% and 22% for predicting no change", "least_change_taken_as_resolved": "4%"}, "mean coordination number": {"bar": "missed, with an error in a change of 13% (15% among films), against a bar of 10% and 69% for predicting no change", "least_change_taken_as_resolved": "17%"}}, "failed": {"Tauc gap, between like materials": "an error in a change of 29%, against a bar of 9% and 24% for predicting no change"}}, "atoms_in_the_cell": {"As": 20, "Ge": 27, "Te": 53}, "density_g_per_cm3": 5.25, "youngs_modulus_gpa": 18.338, "mean_coordination": 2.8, "mean_bond_length_angstrom": 2.637, "formation_energy_ev_per_atom": 0.075, "static_dielectric_constant": 29.107, "refractive_index": 4.404, "tauc_gap_ev": 0.517, "bulk_modulus_gpa": 18.756, "shear_modulus_gpa": 6.858, "electronic_dielectric_constant": 15.035, "hse06_gap_between_levels_at_gamma_ev": 0.818, "failures": [], "structure_from_the_learned_potential": {"cubic_cell_side_angstrom": 14.662, "positions_angstrom": {"As": [[4.117, 7.547, 5.659], [2.83, 0.344, 0.21], [13.567, 8.025, 9.473], [11.732, 3.036, 13.871], [11.243, 8.472, 4.465], [11.976, 11.531, 5.849], [2.299, 13.138, 11.003], [2.565, 2.405, 4.82], [12.968, 13.612, 9.064], [3.094, 13.282, 5.859], [12.145, 10.7, 1.102], [11.225, 13.36, 7.335], [8.285, 14.165, 5.237], [0.031, 11.958, 8.534], [1.303, 2.29, 14.625], [12.342, 7.393, 11.54], [14.439, 11.359, 6.173], [3.554, 6.126, 3.713], [14.076, 10.885, 2.638], [9.565, 1.834, 13.853]], "Ge": [[11.683, 3.511, 7.147], [8.315, 3.403, 12.405], [3.166, 9.067, 1.919], [4.399, 4.071, 4.829], [3.392, 10.912, 11.081], [1.837, 6.646, 13.0], [6.434, 8.048, 4.885], [13.851, 0.972, 8.019], [13.07, 10.419, 9.502], [6.703, 6.082, 8.273], [1.595, 13.625, 13.281], [4.587, 3.612, 13.517], [6.205, 0.788, 5.019], [6.14, 10.494, 4.353], [1.084, 5.732, 4.175], [6.983, 12.702, 12.589], [13.095, 5.635, 6.722], [3.154, 0.914, 6.693], [4.462, 1.097, 13.242], [13.618, 8.756, 3.785], [10.012, 11.665, 11.293], [8.151, 4.257, 9.114], [8.088, 9.57, 0.569], [6.771, 10.05, 9.92], [12.604, 5.422, 2.171], [3.384, 8.002, 8.819], [12.202, 1.891, 1.363]], "Te": [[7.219, 6.703, 2.794], [9.347, 9.048, 10.92], [10.237, 1.893, 3.106], [9.795, 5.058, 10.976], [10.557, 8.744, 1.896], [10.906, 5.319, 0.18], [4.529, 4.967, 7.34], [9.085, 3.102, 6.975], [4.31, 14.174, 3.705], [3.292, 4.779, 11.518], [6.888, 4.521, 14.286], [3.504, 10.019, 4.45], [4.413, 14.64, 10.853], [5.606, 7.268, 10.323], [14.16, 5.477, 11.985], [9.137, 11.843, 13.925], [0.289, 4.962, 9.201], [11.218, 5.85, 4.404], [1.67, 1.178, 8.801], [4.088, 10.674, 8.564], [7.662, 12.842, 10.079], [0.605, 13.636, 5.097], [5.508, 8.013, 0.997], [12.543, 2.743, 9.61], [1.137, 11.348, 14.365], [11.439, 7.191, 8.15], [10.539, 0.056, 12.202], [13.145, 14.193, 0.706], [12.978, 11.313, 11.974], [10.728, 10.853, 8.293], [6.729, 11.676, 2.14], [8.124, 7.742, 6.819], [3.002, 4.074, 0.871], [8.723, 14.098, 2.638], [6.635, 2.647, 10.543], [14.077, 0.246, 12.66], [1.385, 2.591, 11.992], [8.394, 7.758, 13.153], [1.018, 3.997, 6.255], [0.502, 7.892, 5.698], [6.648, 0.104, 14.181], [12.49, 1.337, 5.8], [5.607, 1.076, 7.529], [6.558, 3.071, 3.779], [7.307, 11.923, 6.219], [10.157, 1.12, 9.708], [11.98, 12.597, 3.084], [1.84, 8.71, 11.047], [13.975, 3.307, 2.662], [14.373, 7.288, 1.716], [13.355, 8.918, 13.439], [3.672, 11.551, 0.961], [5.594, 10.357, 12.47]]}}, "structure_relaxed_by_dft": {"cubic_cell_side_angstrom": 14.787, "positions_angstrom": {"As": [[4.178, 7.627, 5.615], [2.765, 0.41, 0.123], [13.458, 8.134, 9.702], [11.877, 2.976, 14.06], [11.546, 8.649, 4.09], [12.111, 11.74, 5.884], [2.402, 13.201, 10.997], [2.518, 2.4, 4.967], [12.992, 13.743, 9.216], [3.114, 13.412, 5.932], [12.87, 10.546, 0.51], [11.292, 13.477, 7.44], [8.312, 14.374, 5.326], [14.599, 11.973, 8.832], [1.217, 2.338, 14.715], [12.651, 7.671, 12.008], [14.519, 11.366, 6.449], [3.572, 6.118, 3.741], [14.358, 11.022, 2.497], [9.568, 2.024, 14.089]], "Ge": [[11.823, 3.528, 7.275], [8.363, 3.582, 12.533], [3.288, 9.362, 1.784], [4.351, 4.101, 4.933], [3.288, 10.841, 11.054], [1.995, 6.704, 12.89], [6.526, 8.114, 4.854], [13.984, 0.926, 8.156], [12.801, 10.505, 9.689], [6.719, 5.991, 8.214], [1.601, 13.804, 13.263], [4.561, 3.682, 13.487], [6.202, 0.863, 5.092], [6.255, 10.58, 4.473], [1.077, 5.761, 4.292], [6.599, 13.027, 12.834], [13.26, 5.722, 6.946], [3.128, 0.902, 6.834], [4.597, 1.15, 13.471], [13.967, 8.853, 3.681], [9.502, 11.451, 11.664], [8.238, 4.26, 9.159], [8.272, 9.599, 0.764], [6.581, 10.122, 9.893], [12.943, 5.442, 2.234], [3.416, 8.056, 8.592], [12.323, 1.843, 1.461]], "Te": [[7.182, 6.805, 2.684], [8.971, 8.953, 10.963], [10.377, 1.869, 3.225], [9.871, 5.131, 11.007], [11.093, 8.783, 1.453], [11.227, 5.292, 0.279], [4.448, 4.907, 7.468], [9.234, 3.005, 7.093], [4.204, 14.498, 3.779], [3.189, 4.629, 11.423], [6.745, 5.047, 13.979], [3.574, 10.021, 4.437], [4.614, 14.543, 11.095], [5.615, 7.35, 10.18], [14.316, 5.605, 12.171], [8.936, 11.93, 14.181], [0.233, 5.027, 9.314], [11.511, 6.054, 4.381], [1.683, 1.164, 8.963], [3.984, 10.793, 8.499], [7.837, 12.906, 10.254], [0.562, 13.568, 5.26], [5.6, 8.203, 0.865], [12.644, 2.688, 9.762], [1.42, 11.584, 14.557], [11.43, 7.155, 8.316], [10.455, 0.136, 12.498], [13.261, 14.261, 0.841], [12.085, 11.489, 12.016], [10.688, 10.918, 8.176], [6.831, 11.786, 2.288], [8.255, 7.474, 6.674], [2.91, 4.192, 0.693], [8.912, 14.192, 2.773], [6.799, 2.647, 10.656], [14.091, 0.121, 12.721], [1.14, 2.486, 12.071], [9.251, 7.928, 13.502], [1.048, 4.045, 6.467], [0.483, 7.962, 5.787], [6.671, 0.375, 14.72], [12.724, 1.369, 5.911], [5.606, 1.049, 7.62], [6.541, 3.172, 3.876], [7.356, 12.123, 6.3], [10.254, 1.104, 9.938], [12.258, 12.524, 3.134], [1.767, 8.624, 10.804], [14.136, 3.243, 2.803], [14.774, 7.252, 1.773], [14.345, 9.306, 13.323], [4.016, 11.86, 1.041], [5.456, 10.273, 12.381]]}}, "run_times": ["melt and quench on a learned NEP in LAMMPS, and an anneal on PET-MAD-S 1.6, 6 runs (100 atoms): 1,000 to 1,031 s each on 4 vCPUs (AMD EPYC).", "r²SCAN+rVV10 relaxation in VASP, 6 runs (100 atoms): 686 to 1,293 s each on 16 vCPUs (AMD EPYC, Intel Xeon).", "r²SCAN response to a field in VASP, 4 runs (100 atoms): 1,810 to 5,411 s each on 16 vCPUs (AMD EPYC, Intel Xeon).", "r²SCAN+rVV10 force constants in VASP, 4 runs (100 atoms): 479 to 985 s each on 16 vCPUs (AMD EPYC, Intel Xeon).", "r²SCAN+rVV10 elastic constants in VASP, 6 runs (100 atoms): 703 to 1,953 s each on 16 vCPUs (AMD EPYC, Intel Xeon).", "HSE06 levels in VASP, 4 runs (100 atoms): 159 to 347 s each on 16 vCPUs (AMD EPYC, Intel Xeon).", "r²SCAN optical spectrum in VASP, 4 runs (100 atoms): 376 to 577 s each on 16 vCPUs (AMD EPYC, Intel Xeon)."]}